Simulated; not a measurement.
{"formula": "Rb2LiYF6", "space_group": "Fm-3m", "property": "relaxed structure and formation energy", "method": {"name": "r²SCAN", "program": "dft", "known_error": "On oxides and halides in our tests, it missed measured formation enthalpies by 0.07 eV per atom and volumes by 1% on average. Its competing phases and elements may have used any of our builds. Put on one zero, their energies agreed within 0.13 meV per atom in nine of ten, but about one magnetic run in fifty ended in another state."}, "notes": ["A learned potential took the relaxation's first steps, and DFT finished it. No distortion of lower symmetry was looked for, except any that an order of spins or orbitals brings, so the crystal may be unstable against one.", "The hull is built from a list of measured and predicted phases of these elements, in the same method. Most of those were relaxed by a learned potential and then loosely by DFT, which in a few left the potential's cell as it was.", "In our tests the cohesive energies of 22 transition metals missed by 0.4 eV per atom on average, and a compound carries its elements' errors in proportion.", "The formation energy is relative to bcc Rb, bcc Li, hcp Y (ferromagnetic in r²SCAN, unlike the real metal; the moments lower that metal by about 40 meV per Y atom) and F₂ molecules.", "Our list of phases has no other structure of this formula, so none was compared.", "The relaxed crystal is itself among the listed phases, one from the Materials Project.", "The gap of a halide in r²SCAN is typically 25 to 35% too narrow, by our tests."], "structure": {"cell": {"a": 8.528}, "sites": [["Rb", "8c", 0.25, 0.25, 0.25], ["Li", "4a", 0, 0, 0], ["Y", "4b", 0.5, 0.5, 0.5], ["F", "24e", 0.2459, 0, 0]], "relaxed_in": "r²SCAN", "before_relaxation": {"source": "a calculated one from the Materials Project", "space_group": "Fm-3m", "cell": {"a": 8.713}, "sites": [["Rb", "8c", 0.25, 0.25, 0.25], ["Li", "4a", 0, 0, 0], ["Y", "4b", 0.5, 0.5, 0.5], ["F", "24e", 0.2482, 0, 0]]}}, "values": {"formation_energy_eV_per_atom": -3.601, "energy_above_hull_meV_per_atom": 30, "cohesive_energy_eV_per_atom": 4.85, "band_gap_eV": 8.1, "gap_is_direct": true, "least_direct_gap_eV": 8.1, "density_g_per_cm3": 4.08, "volume_Å3_per_atom": 15.5, "magnetic_order": "none", "dimensions_of_bonding": 3, "is_polar": false, "nearest_neighbours_Å": {"Li–F": 2.1, "Y–F": 2.17, "Rb–F": 3.02}, "neighbours": {"Rb": "12 F at 3.02 Å [RbF₁₂ cuboctahedron]", "Li": "6 F at 2.10 Å [LiF₆ octahedron]", "Y": "6 F at 2.17 Å [YF₆ octahedron]", "F": "1 Li at 2.10 Å, 1 Y at 2.17 Å and 4 Rb at 3.02 Å"}, "shortest_distances_of_other_pairs_Å": {"Rb–Li": 3.69, "Rb–Y": 3.69}, "lowest_mixture_of_other_formulas": [{"formula": "Rb2YF5", "space_group": "Pnma", "share_of_atoms": 0.8, "formation_energy_eV_per_atom": -3.746, "structure_is_by_analogy": true}, {"formula": "LiF", "space_group": "Fm-3m", "share_of_atoms": 0.2, "formation_energy_eV_per_atom": -3.171, "structure_is_from": "the Materials Project"}], "energy_above_that_mixture_meV_per_atom": 30}, "notes_on_the_results": {"notes": ["Through its 6 F, Li shares corners with 6 Y. Through its 6 F, Y shares corners with 6 Li. That count leaves out Rb.", "No moments survive from a start with parallel spins.", "The band gap is direct, at Γ."]}, "run_times": {"relaxation_and_ground_state": ["r²SCAN single point, 2 runs (10 atoms): 4 s (6×6×6 k-mesh) and 11 s (4×4×4 k-mesh, spin-polarised) on 4 vCPUs (Intel Xeon).", "r²SCAN relaxation (10 atoms, 4×4×4 k-mesh, 4 steps): 7 s on 4 vCPUs (Intel Xeon 6975P-C).", "r²SCAN single point with band energies, 2 runs (10 atoms, 4×4×4 k-mesh): 3 s (bands at 2 k-points) and 5 s (bands at 32 k-points) on 4 vCPUs.", "Together these used 2.0 vCPU-minutes."]}}